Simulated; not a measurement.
{"formula": "Ag2Ni2TeO6", "space_group": "C2/m", "property": "magnetic ground state among collinear orders", "method": {"name": "r²SCAN+U (U = 2.4 eV on Ni)", "program": "dft", "known_error": "On oxides and halides with a U in our tests, it told rightly whether a magnet has a net moment or is an antiferromagnet in 158 of 184, missed measured ordered moments by 0.3 μB on average, and gave an order to 10 of 11 that really have none. Its competing phases and elements may have used one too. Put on one zero, their energies agreed within 0.13 meV per atom in nine of ten, but about one magnetic run in fifty ended in another state."}, "notes": ["The moments are spins alone, and a site's is that within a sphere whose radius is about 0.4 of its atom's shortest bond.", "A label such as O2 counts that element's sites, in the structure's order.", "The values with spin–orbit coupling rest on a further run, with no atom moved and the spins started along c. All the others leave it out.", "In our tests on oxides of divalent Mn or Ni, the gap in r²SCAN with a U was mostly too narrow, by up to 1.8 eV."], "caution": "Some of these results are doubtful; see the notes after them.", "values": {"magnetic_order": "antiferromagnetic", "kind_of_order_is_decided_in_this_method": true, "net_moment_μB_per_formula_unit": 0.0, "site_moments_μB": {"Ni": [1.68, -1.68], "O2": [0.08, -0.08]}, "with_spin_orbit": {"sizes_of_spin_moments_μB": {"Ni": 1.68}}, "without_it_on_the_same_k_points": {"sizes_of_spin_moments_μB": {"Ni": 1.68}}, "list_of_orders": [{"order": "the ground state's order (spins opposed in all of the Ni–Ni pairs at 2.99 Å, none at 3.04 Å, all at 5.98 Å and all at 6.30 Å)", "energy_meV_per_magnetic_atom": -6.6}, {"order": "spins opposed in all of the Ni–Ni pairs at 2.99 Å, none at 3.04 Å, none at 5.98 Å and none at 6.30 Å", "energy_meV_per_magnetic_atom": -6.4}, {"order": "spins opposed in none of the Ni–Ni pairs at 2.99 Å, half at 3.04 Å, half at 5.98 Å and none at 6.30 Å", "energy_meV_per_magnetic_atom": -5.8}, {"order": "spins opposed in none of the Ni–Ni pairs at 2.99 Å, half at 3.04 Å, half at 5.98 Å and all at 6.30 Å", "energy_meV_per_magnetic_atom": -5.5}, {"order": "parallel spins", "energy_meV_per_magnetic_atom": 0}]}, "structure": {"cell": {"a": 5.278, "b": 9.008, "c": 6.411, "beta": 115.6}, "sites": [["Ag", "4g", 0, 0.3169, 0], ["Ni", "4h", 0, 0.3343, 0.5], ["Te", "2c", 0, 0, 0.5], ["O", "4i", 0.4061, 0, 0.6858], ["O", "8j", 0.0629, 0.158, 0.3205]], "relaxed_in": "r²SCAN+U (U = 2.4 eV on Ni)", "starting_structure": "a calculated one from the Alexandria database"}, "ground_state": {"method": "r²SCAN+U", "program": "dft", "energy_above_hull_meV_per_atom": 19}, "notes_on_the_results": {"notes": ["By their coarse meshes of k-points, the list's energies can be several meV off.", "In a separate calculation of its elastic constants at 0 K, a strain lowered the structure's energy, so it came out mechanically unstable. These values are for it undistorted.", "Spins are opposed in all of the Ni–Ni pairs at 2.99 Å and in none at 3.04 Å.", "This is the lowest state found from 13 collinear starts. The list's distances and energies, per Ni, are from rougher runs with fewer k-points, on the structure relaxed from parallel spins. With the full k-points, and relaxed only where that promised a gain, this state lies 6.6 meV per Ni below parallel spins. Relaxing this order promised next to no gain, so its structure is the one to which the parallel start relaxed. The list leaves out further states, from −1.6 up."]}}